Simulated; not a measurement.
{"formula": "Ra2ScWO6", "space_group": "R-3m", "property": "effective masses", "method": {"name": "r²SCAN+U without spin–orbit coupling or phonons, as the bare bands' conductivity masses, averaged over each edge's carriers at 300 K", "program": "The DFT code and BoltzTraP2 26.3.1", "known_error": "We have no test on magnets, whose masses depend strongly on the functional and the U."}, "notes": ["A carrier's mass is the harmonic mean over directions.", "The distance to the next band is the least at one k-point, among the states within 0.1 eV of the edge.", "The masses are averaged over magnetic domains.", "Spin–orbit coupling on its heavy atoms can change the masses markedly.", "The moments are held in their order, which a real crystal may have lost at 300 K. Another order, even of nearly the same energy, can halve or double a heavy mass.", "These masses can depend strongly on the U, and with the same U two codes differed by a quarter in one of our tests. Real carriers in such a crystal may hop as small polarons, which are left out.", "The remaining notes are on the crystal's structure and ground state.", "Nearly all the compounds of Ra from which the hull is built are copies of like elements' compounds, so a missing competing phase is likelier than usual.", "The gap in r²SCAN+U may be too narrow, but a U on Mo or W can also open a gap in a crystal that is really a metal.", "The magnetic orders were compared without spin–orbit coupling, which is strong on W, and can change which is lowest.", "r²SCAN+U can choose the wrong magnetic order, or give one to a crystal that really has none.", "A U can give moments to a compound with one d electron that really has none, as it does the metal SrVO₃, and VO₂, whose ions really pair.", "With a U, an order of the d orbitals can distort a crystal far more than it really does."], "caution": "The crystal's structure or ground state is in some doubt; see the notes after the results.", "structure": {"cell": {"a": 5.902, "c": 14.219}, "sites": [["Ra", "6c", 0, 0, 0.2513], ["Sc", "3a", 0, 0, 0], ["W", "3b", 0, 0, 0.5], ["O", "18h", 0.1618, 0.8382, 0.579]], "relaxed_in": "r²SCAN+U (U = 3 eV on W)", "starting_structure": "a guess, made by putting other elements into another crystal's structure, with its cell estimated from like compounds, by learned potentials and a fit to DFT's volumes"}, "values": {"electron_mass_mₑ": 0.95, "electron_masses_by_direction_mₑ": {"in the ab plane": 1.0, "along c": 0.85}, "electron_density_of_states_mass_mₑ": 1.6, "effective_density_of_conduction_states_at_300_K_per_cm3": 4.9e+19, "distance_to_the_next_conduction_band_of_its_spin_eV": 0.0, "hole_mass_mₑ": 2.9, "hole_masses_by_direction_mₑ": {"in the ab plane": 3.4, "along c": 2.3}, "hole_density_of_states_mass_mₑ": 5.7, "effective_density_of_valence_states_at_300_K_per_cm3": 3.4e+20, "distance_to_the_next_valence_band_of_its_spin_eV": 2.31}, "ground_state": {"method": "r²SCAN+U", "program": "dft", "energy_above_hull_meV_per_atom": 0, "magnetic_order": "antiferromagnetic"}, "notes_on_the_results": {"notes": ["Two bands of one spin meet at the conduction bottom, to within 5 meV.", "The magnetic cell is twice as large as the crystal's primitive cell. That folds the bands, so the next band can be the same one, brought from another wavevector.", "The remaining notes are on the crystal's structure and ground state.", "The crystal's relaxation began in space group Fm-3m with 10 atoms in the primitive cell, and didn't keep that symmetry.", "The lowest calculated mixture of competing phases rests on the fitted energy of W, with which that metal's compounds are usually off by 0.1 eV for each of its atoms, and seldom by over 0.3. Alloys and other metal-rich compounds of W are left out in r²SCAN+U, and one of them might lower the mixture."]}, "run_times": {"this_property": ["r²SCAN+U single point with band energies, 7 runs (20 atoms, 200 k-points, spin-polarised): from 45 s (bands at 57 k-points) to 2.6 min (bands at 293 k-points) on 16 vCPUs (Intel Xeon), summing to 10 min.", "BoltzTraP2, band interpolation and Boltzmann transport (20 atoms, 6 bands, 628 irreducible k-points): 22 s on 4 vCPUs (Intel Xeon).", "Together these used 2.8 vCPU-hours."]}}